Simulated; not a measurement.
{"formula": "C10H16Li4N2O10", "space_group": "P-1", "property": "refractive index and optical absorption", "method": {"name": "r²SCAN+rVV10 by independent particles, moved to HSE06's gap, without excitons, local fields, phonons or spin–orbit coupling", "program": "dft", "known_error": "In our tests on 54 crystals with direct gaps over 1.2 eV, it missed the refractive index measured below the gap by 3% on average, while Abbe numbers were about a quarter too high, and absorption near the edge was often only half the measured."}, "notes": ["Local fields, which are strong in a molecule or a molecular ion, would lower the index most along its bonds, and can halve the birefringence, though they hardly changed a carbonate's.", "The onsets share the error of HSE06's gap. In our tests on 19 crystals other than halides to which it gave over 6 eV, HSE06 missed the measured gap, mostly an edge of absorption, by 0.65 eV on average, and was usually too narrow.", "Coordinates of k are in the reciprocal axes of the conventional cell.", "The remaining notes are on the crystal's structure and ground state.", "The gap in r²SCAN+rVV10 is typically 20 to 30% too narrow, by our tests."], "caution": "The crystal's structure or ground state is in some doubt; see the notes after the results.", "values": {"refractive_index_at_long_wavelengths": 1.59, "electronic_permittivity": 2.53, "refractive_index_at_589_nm": 1.6, "refractive_index_at_589_nm_by_polarisation": {"at 43° from c": 1.53, "at 41° from a": 1.63, "at 25° from b": 1.65}, "birefringence_at_long_wavelengths": 0.114, "birefringence_at_589_nm": 0.119, "abbe_number": 62, "onset_of_direct_absorption_at_1_per_μm_eV": 6.14, "onset_above_band_gap_eV": 0.05, "onset_of_direct_absorption_at_10_per_μm_eV": 7.54, "direct_absorption_at_589_nm_per_μm": 0, "efficiency_of_an_ideal_solar_cell_0.5_μm_thick_by_direct_absorption_percent": 0.0}, "structure": {"cell": {"a": 5.383, "b": 8.376, "c": 8.357, "alpha": 90.74, "beta": 92.82, "gamma": 111.86}, "sites": [["Li", "2i", 0.0876, 0.3043, 0.408], ["Li", "2i", 0.1112, 0.9143, 0.3583], ["C", "2i", 0.0388, 0.0968, 0.01], ["C", "2i", 0.0261, 0.4267, 0.736], ["C", "2i", 0.1561, 0.3676, 0.877], ["C", "2i", 0.3362, 0.0141, 0.7065], ["C", "2i", 0.379, 0.1716, 0.8142], ["O", "2i", 0.0522, 0.6709, 0.389], ["O", "2i", 0.0016, 0.5682, 0.7533], ["O", "2i", 0.1125, 0.9443, 0.6292], ["O", "2i", 0.4563, 0.3236, 0.4282], ["O", "2i", 0.4692, 0.0328, 0.3025], ["N", "2i", 0.1322, 0.1875, 0.8618], ["H", "2i", -0.0658, 0.6124, 0.014], ["H", "2i", 0.1346, 0.8744, 0.9577], ["H", "2i", 0.1932, 0.1468, 0.1088], ["H", "2i", 0.3661, 0.4571, 0.8886], ["H", "2i", 0.4866, 0.2817, 0.7425], ["H", "2i", 0.6164, 0.3759, 0.4978], ["H", "2i", 0.4847, 0.2243, 0.3794], ["H", "2i", 0.5146, 0.1733, 0.9178]], "relaxed_in": "r²SCAN+rVV10", "starting_structure": "a measured one from the Crystallography Open Database"}, "ground_state": {"method": "r²SCAN+rVV10", "program": "dft", "energy_above_hull_meV_per_atom": 122, "magnetic_order": "none"}, "notes_on_the_results": {"notes": ["Every transition is moved up by 1.24 eV, which makes the least direct gap 6.14 eV, as in HSE06. The band gap in HSE06 is 6.09 eV, and without phonons nothing is absorbed between the two.", "The transition across r²SCAN+rVV10's least direct gap, at a point near k = (0.33, 0.17, −0.5), is weak: its Kane energy 2|p|²/m is 0.05 eV, as a mean over polarisations. The first transition at that point whose mean Kane energy is 1 eV or more lies 1.88 eV higher.", "Some polarisation reaches 1 per μm at 6.14 eV, and at 6.47 eV all of them do, a spread of 0.33 eV. The first polarisation lies at 15° from a and the last at 36° from b, 55° apart.", "Up to 13 eV, the mean ε₂, smoothed, has peaks of 0.35 at 6.6 eV, 2.7 at 8.1 eV and 2.0 at 10.1 eV.", "The remaining notes are on the crystal's structure and ground state.", "The crystal's relaxation moved far from the starting structure.", "Its volume ends 8% smaller than in the measured structure from which it began."]}, "run_times": {"this_property": ["HSE06 single point with band energies (42 atoms, 18 k-points, bands at 9 k-points): 29 s on 16 vCPUs (AMD EPYC).", "r²SCAN+rVV10 single point with independent-particle optics, 2 runs (42 atoms, 60 k-points): 20 s (1 k-point for the optics, 65 empty bands) and 4.1 min (92 empty bands) on 16 vCPUs (AMD EPYC).", "Together these used 78 vCPU-minutes."]}}